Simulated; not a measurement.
{"formula": "MgTa5Ru6", "space_group": "Immm", "property": "Mössbauer parameters", "of": {"nucleus": "99Ru"}, "method": {"name": "r²SCAN", "program": "dft", "known_error": "In our tests its isomer shifts missed 11 measured ones by 0.06 mm/s on average, of a range of 1.9."}, "notes": ["The parameters are for atoms at rest. Velocities are for the γ ray of 89.4 keV. The coupling is eQVzz, for the excited level's tabulated quadrupole moment Q of +231 mb (Stone, IAEA, INDC(NDS)-0833, 2021). A site's number counts its element's sites in the structure's order.", "The hyperfine field rests on the calculated magnetic order, leaves out its orbital and dipolar parts, which can be as large, and isn't given as a value. In our tests on two oxides, with parallel spins, it was 0.9 and 2.9 times the measured one.", "The isomer shift is against Ru metal, from the density at the nucleus by a straight line that is fitted to the measured shifts of 11 sites. Four of those are complex ions, which we calculated in salts of our own choice. We haven't compared this nucleus's calculated couplings with measured ones.", "Spin–orbit coupling is left out, which can move the gradients at and beside Ta. In our tests it moved some heavy elements' by next to nothing, and Bi's in Bi₂Se₃ by over half.", "The gradients are those of the magnetic state, whose order, uneven filling of the orbitals or slight distortion can give a site a gradient or an asymmetry that the structure's symmetry forbids.", "Where the asymmetry is near 1, the signs and Vzz's axis say little."], "caution": "The crystal's structure or ground state is in some doubt; see the notes after the results.", "values": {"sites": {"Ru1": {"isomer_shift_mm_per_s": -0.11, "quadrupole_coupling_mm_per_s": 0.07, "Vzz_1e21_V_per_m2": 0.85, "asymmetry": 0.05, "Vzz_axis": "along c", "contact_hyperfine_field_T": null}, "Ru2": {"isomer_shift_mm_per_s": -0.07, "quadrupole_coupling_mm_per_s": -0.03, "Vzz_1e21_V_per_m2": -0.41, "asymmetry": 0.95, "Vzz_axis": "along its bonds to Mg and Ta", "contact_hyperfine_field_T": null}}, "mean_isomer_shift_mm_per_s": -0.09}, "structure": {"cell": {"a": 4.448, "b": 6.274, "c": 13.319}, "sites": [["Mg", "2a", 0, 0, 0], ["Ta", "2d", 0.5, 0, 0.5], ["Ta", "4i", 0, 0, 0.335], ["Ta", "4j", 0.5, 0, 0.1654], ["Ru", "4h", 0, 0.249, 0.5], ["Ru", "8l", 0, 0.25, 0.1681]], "relaxed_in": "r²SCAN", "starting_structure": "a calculated one from the Alexandria database"}, "ground_state": {"method": "r²SCAN", "program": "dft", "energy_above_hull_meV_per_atom": 39, "magnetic_order": "ferromagnetic", "kind_of_order_is_decided_in_this_method": false}, "notes_on_the_results": {"notes": ["At Ru1 the calculation gives a contact hyperfine field of −1.4 T, counted as positive along the crystal's net spin moment.", "At Ru2 the calculation gives a contact hyperfine field of −2.9 T, counted as positive along the crystal's net spin moment.", "By Löwdin's projections, Ru1's d orbitals hold 7.46 electrons, and dxy + dx²−y² − (dxz + dyz)/2 − dz² is +0.08, with z along the axis of Vzz; Ru2's d orbitals hold 7.40 electrons, and dxy + dx²−y² − (dxz + dyz)/2 − dz² is −0.08, with z along the axis of Vzz. These counts move charge from anions to cations, so they compare only between sites with like neighbours, and to about 0.03 electron. A positive imbalance makes Vzz more positive, but uneven p orbitals, which aren't counted, often outweigh it.", "The remaining notes are on the crystal's structure and ground state.", "The magnetic order is undecided, since the lowest states are too close to rank with confidence. DFT often gives a metal weak moments that the real one lacks, so this one's may not be real."]}, "run_times": {"this_property": ["r²SCAN single point with electric field gradients, 2 runs (12 atoms, spin-polarised): 39 s (480 k-points) and 69 s (1,080 k-points) on 16 vCPUs (AMD EPYC).", "r²SCAN single point (12 atoms, 480 k-points, spin-polarised): 46 s on 16 vCPUs (AMD EPYC).", "Together these used 41 vCPU-minutes."]}}